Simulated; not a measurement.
{"material": "Pm-3m ScPt(110) on Pnma GeSe(100)", "family": "metals on semiconductors and insulators", "design": {"substrate": "GeSe", "film": "ScPt", "fit": 1}, "method": "One abrupt interface between two stoichiometric slabs in vacuum, at 0 K, with the film strained to the substrate. Indices are on the axes of each space group's standard setting. Each crystal was relaxed beforehand in r²SCAN+rVV10 in VASP. The learned potential PET-MAD ranked its faces and endings, and with D3 chose the arrangement, and but for magnetic metals and some other magnets set the film's thinning and inner displacements and each slab's far face, which DFT holds as they are. r²SCAN+rVV10 in our DFT code (PAW, 480 eV, dipole correction) relaxed up to 6 Å on each side of the interface, and the same atoms of each slab alone, for up to three pairs of endings. The values are those of the pair with the highest work of separation less the cost of its two cuts, which is the potential's less what the bare slabs gain in DFT. Band edges are those of the unstrained bulk crystals in HSE06, plus any spin–orbit shift from r²SCAN in VASP, lined up by the atoms' potentials in each slab's middle, and followed to the interface along any field there.", "check_against_measurements": {"summary": "The barriers were compared with published measurements on 249 pairs, whatever face was measured and with a pair's two barriers related by its measured gap, and were 0.45 eV off for electrons and 0.53 for holes (root mean square), with the largest misses on wide gaps. Their differences between two substrates under one metal beat predicting none, though for electrons only narrowly without the gaps of over 5 eV, but those between two metals on one substrate didn't: they were 0.44 eV off against 0.38, though 70% of those measured at 0.2 eV or more had the right sign. The works were compared with those of 62 pairs, mostly from liquid drops on ceramics or glass and then raised by 28% (the median by which the solid metals' calculated surface energies exceed their liquids' measured surface tensions), and were 0.76 J/m² too high on average, most of all on nitrides, SiC and diamond, and their differences were worse than predicting none (1.04 against 0.54 J/m²). The dipole is unchecked. Where two metals' barriers were calculated to differ by 0.65 eV or more, the measured difference was typically a third of that, so a ranking of metals is the calculation's, and may not hold in real contacts. The 25 electron barriers that were calculated at 0.6 eV or less, with 1.5 eV or more for holes, were 0.5 eV too low on average. About a fifth of the library was added after this comparison: most of its magnets, ordered alloys and semimetals, every crystal of over 24 atoms, and those with Pr, Nd or a noble gas. Eleven electron barriers with those metals, seven of them Cr's, were then 0.77 eV off, or 0.43 without Cr on BN, which was 2.2 eV too low. Three more were stopped unfinished.", "properties": {"electron barrier": {"bar": "missed, with an error in a change of substrate of 0.63 eV, against a bar of 0.40 and 1.31 for predicting no change", "least_change_taken_as_resolved": "0.65 eV"}, "hole barrier": {"bar": "missed, with an error in a change of substrate of 0.80 eV, against a bar of 0.40 and 1.71 for predicting no change", "least_change_taken_as_resolved": "0.8 eV"}}, "failed": {"a barrier's change between two metals on one substrate": "an error of 0.44 eV, against a bar of 0.40 and 0.38 for predicting no change", "work of separation": "an error in a change of 1.04 J/m², against a bar of 0.45 and 0.54 for predicting no change"}}, "known_limit": "Against measurements of liquid metals on crystals with a gap, this method's works of separation did worse than predicting no change. They are those of ideal, clean faces, and can be many times the measured ones, above all on diamond, SiC and nitrides.", "warnings": ["Nothing tests how far the two crystals would react in time, or whether this interface could be grown. Other faces, endings or oxygen contents can give very different values."], "caution": "Some of these results are doubtful; see the notes after them.", "substrate": {"formula": "GeSe", "space_group": "Pnma", "lattice_lengths_A": [10.904, 3.785, 4.571], "face": "(100)", "cells_in_the_ending": 1, "outer_planes_before_relaxing": "GeSe, GeSe at 2.6 Å", "on_the_relaxed_bare_face": "each element's outermost atom lies at a depth of 0.0 Å for Ge and 0.2 Å for Se", "hse06_gap_eV": 1.33, "r2scan_rvv10_gap_without_spin_orbit_coupling_eV": 1.04, "spin_orbit_coupling_included": true, "bare_ionisation_energy_eV": 4.96, "bare_electron_affinity_eV": 3.63}, "film": {"formula": "ScPt", "space_group": "Pm-3m", "lattice_lengths_A": [3.282, 3.282, 3.282], "face": "(110)", "cells_in_the_ending": 1, "outer_planes_before_relaxing": "ScPt, ScPt at 2.3 Å", "on_the_relaxed_bare_face": "each element's outermost atom lies at a depth of 0.0 Å for Sc and 0.3 Å for Pt", "note": "The lattice lengths are the unstrained crystal's, and the bare levels the strained film's.", "bare_work_function_eV": 3.76}, "fit": "6 cells of ScPt(110) on 5 of GeSe(100), with [1-10] along [001], in 86.5 Å² and 160 atoms; the film is strained by −1.5% and −3.9% in the plane and +3.0% along its normal", "values": {"electron_barrier_eV": 0.63, "hole_barrier_eV": 0.7, "work_of_separation_J_per_m2": 1.52, "shortest_distance_across_A": 2.5, "interface_dipole_eV": -0.51}, "standard_errors": {}, "definitions": {"electron_barrier_eV": "The substrate's conduction edge less the Fermi level.", "hole_barrier_eV": "The Fermi level less the substrate's valence edge.", "work_of_separation_J_per_m2": "The energy to part the interface into two relaxed slabs, with the film still strained.", "shortest_distance_across_A": "The shortest distance between an atom of the substrate and one of the film.", "interface_dipole_eV": "How far joining raises the film's levels against the substrate's, from where a common vacuum level puts them."}, "search": ["the learned potential PET-MAD, with D3's dispersion, relaxed 32 placings, and has a work of separation of 1.59 J/m² for this one", "GeSe ends, before relaxing and in one cell of its face, in GeSe, GeSe at 2.6 Å", "ScPt ends, before relaxing and in one cell of its face, in ScPt, ScPt at 2.3 Å"], "other_endings": [], "bonding": "shortest distance across 2.50 Å (Pt–Ge, the film's atom first); contacts within 1.17 times their covalent radii and 0.7 Å of both atoms' shortest: Pt–Ge 4.6 per nm² at 2.50–2.54 Å, Sc–Se 8.1 per nm² at 2.72–2.97 Å, Sc–Ge 4.6 per nm² at 2.86–3.20 Å", "structure": {"cell_A": [[0.0, 4.571, 0.0], [-18.927, 0.0, 0.0], [0.0, 0.0, 50.4]], "symbols": "Ge Se Se Ge Ge Se Se Ge Ge Se Se Ge Ge Se Se Ge Ge Se Se Ge Ge Se Se Ge Ge Se Se Ge Ge Se Se Ge Ge Se Se Ge Ge Se Se Ge Ge Se Se Ge Ge Se Se Ge Ge Se Se Ge Ge Se Se Ge Ge Se Se Ge Ge Se Se Ge Ge Se Se Ge Ge Se Se Ge Ge Se Se Ge Ge Se Se Ge Ge Se Se Ge Ge Se Se Ge Ge Se Se Ge Ge Se Se Ge Ge Se Se Ge Sc Pt Sc Pt Sc Pt Sc Pt Sc Pt Sc Pt Sc Pt Sc Pt Sc Pt Sc Pt Sc Pt Sc Pt Sc Pt Sc Pt Sc Pt Sc Pt Sc Pt Sc Pt Sc Pt Sc Pt Sc Pt Sc Pt Sc Pt Sc Pt Sc Pt Sc Pt Sc Pt Sc Pt Sc Pt Sc Pt", "substrate_atoms": 100, "positions_from_the_learned_potential_A": [[-12.31, 2.82, 6.87], [-14.2, 4.54, 7.08], [-12.3, 2.26, 9.34], [-14.2, 0.55, 9.55], [-12.3, 4.04, 12.38], [-14.2, 2.34, 12.65], [-12.3, 0.05, 14.88], [-14.2, 1.75, 15.15], [-12.3, 2.82, 17.83], [-14.2, 4.52, 18.1], [-12.3, 2.23, 20.33], [-14.2, 0.53, 20.6], [-12.3, 4.04, 23.29], [-14.2, 2.34, 23.55], [-12.3, 0.05, 25.78], [-14.2, 1.75, 26.05], [-12.28, 3.09, 28.8], [-14.19, 0.17, 29.11], [-12.32, 2.34, 31.46], [-14.21, 0.52, 31.71], [-8.52, 2.82, 6.87], [-10.41, 4.54, 7.08], [-8.52, 2.26, 9.34], [-10.41, 0.55, 9.55], [-8.52, 4.04, 12.38], [-10.41, 2.34, 12.65], [-8.52, 0.05, 14.88], [-10.41, 1.75, 15.15], [-8.52, 2.82, 17.83], [-10.41, 4.52, 18.1], [-8.52, 2.23, 20.33], [-10.41, 0.53, 20.6], [-8.52, 4.04, 23.29], [-10.41, 2.34, 23.55], [-8.52, 0.05, 25.78], [-10.41, 1.75, 26.05], [-8.5, 3.14, 28.58], [-10.41, 0.17, 29.06], [-8.51, 2.39, 31.27], [-10.21, 0.59, 31.79], [-4.74, 2.82, 6.87], [-6.63, 4.54, 7.08], [-4.73, 2.26, 9.34], [-6.63, 0.55, 9.55], [-4.73, 4.04, 12.38], [-6.62, 2.34, 12.65], [-4.73, 0.05, 14.88], [-6.62, 1.75, 15.15], [-4.73, 2.82, 17.83], [-6.62, 4.52, 18.1], [-4.73, 2.23, 20.33], [-6.62, 0.53, 20.6], [-4.73, 4.04, 23.29], [-6.62, 2.34, 23.55], [-4.73, 0.05, 25.78], [-6.62, 1.75, 26.05], [-4.73, 3.18, 28.46], [-6.63, 0.18, 28.99], [-4.72, 2.43, 31.18], [-6.52, 0.7, 31.75], [-0.95, 2.82, 6.87], [-2.84, 4.54, 7.08], [-0.95, 2.26, 9.34], [-2.84, 0.55, 9.55], [-0.95, 4.04, 12.38], [-2.84, 2.34, 12.65], [-0.95, 0.05, 14.88], [-2.84, 1.75, 15.15], [-0.95, 2.82, 17.83], [-2.84, 4.52, 18.1], [-0.95, 2.23, 20.33], [-2.84, 0.53, 20.6], [-0.95, 4.04, 23.29], [-2.84, 2.34, 23.55], [-0.95, 0.05, 25.78], [-2.84, 1.75, 26.05], [-0.95, 3.15, 28.55], [-2.83, 0.18, 28.98], [-0.94, 2.41, 31.24], [-2.9, 0.71, 31.74], [-16.09, 2.82, 6.87], [-17.98, 4.54, 7.08], [-16.09, 2.26, 9.34], [-17.98, 0.55, 9.55], [-16.09, 4.04, 12.38], [-17.98, 2.34, 12.65], [-16.09, 0.05, 14.88], [-17.98, 1.75, 15.15], [-16.09, 2.82, 17.83], [-17.98, 4.52, 18.1], [-16.09, 2.23, 20.33], [-17.98, 0.53, 20.6], [-16.09, 4.04, 23.29], [-17.98, 2.34, 23.55], [-16.09, 0.05, 25.78], [-17.98, 1.75, 26.05], [-16.1, 3.09, 28.78], [-17.96, 0.17, 29.05], [-16.04, 2.35, 31.44], [-18.17, 0.61, 31.79], [-17.29, 3.06, 43.53], [-18.87, 0.77, 43.25], [-17.29, 0.77, 41.09], [-18.87, 3.06, 41.17], [-17.29, 3.07, 38.75], [-18.87, 0.79, 38.75], [-17.26, 0.69, 36.46], [-18.84, 2.95, 36.24], [-17.21, 2.97, 33.87], [-18.76, 0.65, 34.26], [-1.51, 3.06, 43.53], [-3.09, 0.77, 43.25], [-1.52, 0.77, 41.09], [-3.09, 3.06, 41.17], [-1.52, 3.07, 38.75], [-3.09, 0.79, 38.75], [-1.5, 0.68, 36.44], [-3.09, 2.94, 36.21], [-1.46, 2.94, 33.86], [-3.06, 0.63, 34.23], [-4.67, 3.06, 43.53], [-6.25, 0.77, 43.25], [-4.67, 0.77, 41.09], [-6.25, 3.06, 41.17], [-4.67, 3.07, 38.75], [-6.25, 0.79, 38.75], [-4.67, 0.68, 36.42], [-6.27, 2.95, 36.21], [-4.68, 2.93, 33.84], [-6.31, 0.64, 34.23], [-7.82, 3.06, 43.53], [-9.4, 0.77, 43.25], [-7.82, 0.77, 41.09], [-9.4, 3.06, 41.17], [-7.82, 3.07, 38.75], [-9.4, 0.79, 38.75], [-7.85, 0.68, 36.44], [-9.44, 2.95, 36.24], [-7.89, 2.95, 33.87], [-9.52, 0.66, 34.27], [-10.98, 3.06, 43.53], [-12.56, 0.77, 43.25], [-10.98, 0.77, 41.09], [-12.56, 3.06, 41.17], [-10.98, 3.07, 38.75], [-12.56, 0.79, 38.75], [-11.01, 0.69, 36.46], [-12.58, 2.95, 36.23], [-11.06, 2.97, 33.85], [-12.64, 0.68, 34.33], [-14.13, 3.06, 43.53], [-15.71, 0.77, 43.25], [-14.13, 0.77, 41.09], [-15.71, 3.06, 41.17], [-14.13, 3.07, 38.75], [-15.71, 0.79, 38.75], [-14.13, 0.68, 36.48], [-15.68, 2.95, 36.25], [-14.13, 2.99, 33.69], [-15.62, 0.68, 34.32]], "relaxed_positions_A": [[-12.31, 2.82, 6.87], [-14.2, 4.54, 7.08], [-12.3, 2.26, 9.34], [-14.2, 0.55, 9.55], [-12.3, 4.04, 12.38], [-14.2, 2.34, 12.65], [-12.3, 0.05, 14.88], [-14.2, 1.75, 15.15], [-12.3, 2.82, 17.83], [-14.2, 4.52, 18.1], [-12.3, 2.23, 20.33], [-14.2, 0.53, 20.6], [-12.3, 4.04, 23.29], [-14.2, 2.34, 23.55], [-12.3, 0.05, 25.78], [-14.2, 1.75, 26.05], [-12.27, 3.07, 28.79], [-14.19, 0.16, 29.07], [-12.32, 2.39, 31.5], [-14.2, 0.55, 31.7], [-8.52, 2.82, 6.87], [-10.41, 4.54, 7.08], [-8.52, 2.26, 9.34], [-10.41, 0.55, 9.55], [-8.52, 4.04, 12.38], [-10.41, 2.34, 12.65], [-8.52, 0.05, 14.88], [-10.41, 1.75, 15.15], [-8.52, 2.82, 17.83], [-10.41, 4.52, 18.1], [-8.52, 2.23, 20.33], [-10.41, 0.53, 20.6], [-8.52, 4.04, 23.29], [-10.41, 2.34, 23.55], [-8.52, 0.05, 25.78], [-10.41, 1.75, 26.05], [-8.49, 3.12, 28.58], [-10.41, 0.15, 29.01], [-8.48, 2.43, 31.29], [-10.22, 0.66, 31.85], [-4.74, 2.82, 6.87], [-6.63, 4.54, 7.08], [-4.73, 2.26, 9.34], [-6.63, 0.55, 9.55], [-4.73, 4.04, 12.38], [-6.62, 2.34, 12.65], [-4.73, 0.05, 14.88], [-6.62, 1.75, 15.15], [-4.73, 2.82, 17.83], [-6.62, 4.52, 18.1], [-4.73, 2.23, 20.33], [-6.62, 0.53, 20.6], [-4.73, 4.04, 23.29], [-6.62, 2.34, 23.55], [-4.73, 0.05, 25.78], [-6.62, 1.75, 26.05], [-4.72, 3.14, 28.5], [-6.61, 0.16, 28.94], [-4.72, 2.48, 31.22], [-6.52, 0.77, 31.75], [-0.95, 2.82, 6.87], [-2.84, 4.54, 7.08], [-0.95, 2.26, 9.34], [-2.84, 0.55, 9.55], [-0.95, 4.04, 12.38], [-2.84, 2.34, 12.65], [-0.95, 0.05, 14.88], [-2.84, 1.75, 15.15], [-0.95, 2.82, 17.83], [-2.84, 4.52, 18.1], [-0.95, 2.23, 20.33], [-2.84, 0.53, 20.6], [-0.95, 4.04, 23.29], [-2.84, 2.34, 23.55], [-0.95, 0.05, 25.78], [-2.84, 1.75, 26.05], [-0.95, 3.12, 28.56], [-2.83, 0.17, 28.94], [-0.97, 2.44, 31.27], [-2.9, 0.77, 31.75], [-16.09, 2.82, 6.87], [-17.98, 4.54, 7.08], [-16.09, 2.26, 9.34], [-17.98, 0.55, 9.55], [-16.09, 4.04, 12.38], [-17.98, 2.34, 12.65], [-16.09, 0.05, 14.88], [-17.98, 1.75, 15.15], [-16.09, 2.82, 17.83], [-17.98, 4.52, 18.1], [-16.09, 2.23, 20.33], [-17.98, 0.53, 20.6], [-16.09, 4.04, 23.29], [-17.98, 2.34, 23.55], [-16.09, 0.05, 25.78], [-17.98, 1.75, 26.05], [-16.11, 3.08, 28.78], [-17.97, 0.15, 29.0], [-16.04, 2.39, 31.49], [-18.15, 0.68, 31.84], [-17.3, 3.01, 43.6], [-18.88, 0.72, 43.31], [-17.3, 0.72, 41.15], [-18.88, 3.01, 41.23], [-17.3, 3.02, 38.81], [-18.88, 0.74, 38.81], [-17.27, 0.71, 36.5], [-18.86, 2.99, 36.34], [-17.22, 3.01, 33.93], [-18.77, 0.64, 34.29], [-1.53, 3.01, 43.6], [-3.1, 0.72, 43.31], [-1.53, 0.72, 41.15], [-3.11, 3.01, 41.23], [-1.53, 3.02, 38.81], [-3.1, 0.74, 38.81], [-1.52, 0.7, 36.47], [-3.1, 2.99, 36.3], [-1.46, 2.93, 33.92], [-3.06, 0.58, 34.24], [-4.68, 3.01, 43.6], [-6.26, 0.72, 43.31], [-4.68, 0.72, 41.15], [-6.26, 3.01, 41.23], [-4.68, 3.02, 38.81], [-6.26, 0.74, 38.81], [-4.68, 0.7, 36.45], [-6.27, 2.99, 36.3], [-4.69, 2.91, 33.91], [-6.32, 0.58, 34.24], [-7.83, 3.01, 43.6], [-9.41, 0.72, 43.31], [-7.84, 0.72, 41.15], [-9.42, 3.01, 41.23], [-7.84, 3.02, 38.81], [-9.41, 0.74, 38.81], [-7.85, 0.7, 36.48], [-9.43, 2.99, 36.34], [-7.91, 2.94, 33.92], [-9.53, 0.66, 34.29], [-10.99, 3.01, 43.6], [-12.57, 0.72, 43.31], [-10.99, 0.72, 41.15], [-12.57, 3.01, 41.23], [-10.99, 3.02, 38.81], [-12.57, 0.74, 38.81], [-11.02, 0.71, 36.5], [-12.58, 2.99, 36.34], [-11.07, 3.02, 33.91], [-12.64, 0.73, 34.34], [-14.14, 3.01, 43.6], [-15.72, 0.72, 43.31], [-14.15, 0.72, 41.15], [-15.72, 3.01, 41.23], [-14.15, 3.02, 38.81], [-15.72, 0.74, 38.81], [-14.14, 0.71, 36.49], [-15.71, 2.99, 36.35], [-14.15, 3.06, 33.68], [-15.64, 0.73, 34.34]], "largest_force_eV_per_A": 0.035}, "notes_on_the_results": {"warnings": ["The calculated cell of GeSe differs in shape from its measured one by over 5%, so the fit and the strains may not be the real crystal's."]}, "run_times": ["structure search with the learned potential PET-MAD and D3 (160 atoms): 169 s on 16 vCPUs (AMD EPYC).", "r²SCAN+rVV10 potentials and edges of a bulk crystal in our DFT code (8 atoms): 7 s on 16 vCPUs (AMD EPYC).", "HSE06 band edges of a bulk crystal in our DFT code (8 atoms): 10 s on 16 vCPUs (AMD EPYC).", "r²SCAN+rVV10 relaxation of a slab in our DFT code, 3 runs (60 to 160 atoms): 73 to 1,856 s each on 16 vCPUs (AMD EPYC).", "r²SCAN+rVV10 single point of a slab in our DFT code (160 atoms): 259 s on 60 vCPUs (AMD EPYC).", "r²SCAN+rVV10 single point of a slab in our DFT code, 2 runs (60 to 100 atoms): 57 to 183 s each on 16 vCPUs (AMD EPYC)."]}